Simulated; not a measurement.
{"material": "amorphous SiO₂/largely crystalline HfO₂ with an oxide layer of 50% Lu and 50% Sr", "family": "dipole layers between amorphous silica and largely crystalline hafnia", "design": {"dopant": "Sr", "codopant": "Lu", "share": 50}, "added_cations_1e14_per_cm2": {"Lu": 3.63, "Sr": 3.63}, "method": "Learned potentials made this structure. NEP89 quenched the two films, and PET-MAD relaxed them, and then, with every mass set to 25 u, melted the middle of the stack at 5000 K, held it at 3200 K for 4.5 ps, cooled it to 1400 K in 9 ps and then to 100 K, and relaxed it. r²SCAN at 500 eV (PAW, Γ point, dipole correction) then relaxed it for up to 12 steps, towards 0.12 eV/Å. Atoms tagged 0 stayed where the potentials put them, and those tagged 2 moved as one body. The undoped stacks' and crystalline oxides' values were calculated beforehand in the DFT code, with the same PAW files. A threshold shift is the vacuum step of a blank, which is the same stack with a layer of HfO₂, less this stack's.", "check_against_measurements": "This method missed its check: for six elements, differences between mean shifts were 0.32 V off, where 0.25 was allowed and predicting no change gives 0.44. That supports a large change's direction, and not its size. The other quantities are unchecked. No measured shift was compared for Lu. Measured with Sr alone, in other stacks: the most negative of five caps of unknown dose (Kirsch et al., Applied Physics Letters, 2008), whose shifts were 0.25 to 0.6 V in size (Sivasubramani et al., VLSI Symposium 2007).", "limits": "There is no silicon channel, gate metal or fixed charge, and the layer was put at the interface by hand. The potentials have no explicit long-range electrostatics. PET-MAD's energies favour large dipoles more than r²SCAN's do, so it probably exaggerates differences between layers. The slab's free faces can set its gap. The melt's height is fixed by an assumed volume for each oxide, which the added thickness mostly repeats.", "note": "This is one small glass. Its step scatters from glass to glass by 0.6 to 1.2 V, depending on the layer, so only the mean of many is a prediction. A state's shares are as the DFT code divides it among the atoms, and another division would give other shares.", "zero_of_the_shifts": "The blank only adds HfO₂ to HfO₂, which should shift nothing, yet its vacuum step lies 0.26 ± 0.05 V from that of the stack with no layer, for an unknown cause. So the zero of these shifts is unsure by about that much, and those from the blank were mostly more negative than the measured ones.", "threshold_shift_of_all_cells_V": {"mean": -0.801, "standard_error": 0.08, "cells": 128, "mean_from_the_stack_with_no_layer": -0.537}, "r2SCAN": {"vacuum_step_hafnia_less_silica_eV": -0.856, "slab_gap_eV": 4.331, "highest_filled_state_shares": {"Si": 0.0, "O": 0.96, "Hf": 0.04, "Lu": 0.0, "Sr": 0.0}, "lowest_empty_state_shares": {"Si": 0.07, "O": 0.63, "Hf": 0.14, "Lu": 0.1, "Sr": 0.07}, "threshold_shift_V": -1.077, "largest_force_left_eV_per_angstrom": 0.105, "dopants": {"Lu": {"effective_coordination_number": 5.06, "oxygen_bond_angstrom": 2.195, "share_of_its_oxygens_on_Si": 0.44, "share_of_its_oxygens_on_Hf": 0.61}, "Sr": {"effective_coordination_number": 5.3, "oxygen_bond_angstrom": 2.556, "share_of_its_oxygens_on_Si": 0.48, "share_of_its_oxygens_on_Hf": 0.57}}, "Si_O_Si_bridges": 40, "oxygens_on_one_Si": 16, "O_O_bonds": 0}, "structure_from_the_learned_potentials": {"cell_angstrom": [10.5, 10.5, 29.0], "elements": "Si O O O O Si Si O O O Si O Si O O Si Si O Si Si O O O O O O O Si O O Si O O O O O O O Si O Si Si O O Si O Si O O O O Si O O O O Si O O O Si O O Si O O Si O O Si Si Si O Hf Hf O O O O O O O O Hf O Hf O O O O O Hf O Hf O Hf O O O O O Hf Hf O O Hf Hf O O O O O Hf Hf O O O O Hf Hf O O O O Hf Hf O O O O Hf Hf O O Hf Hf O Hf Hf O O O Hf O O O Lu Lu O Sr O Sr O O Sr O O Lu Lu Sr O O", "tags": "000001011011011100101010101100101100001101100101011011011110000110100100221222121111112221212121122121112212111222111122122112111222222112212211111111111111111111", "positions_angstrom": [[2.89, 8.423, 5.811], [7.888, 6.806, 6.159], [8.286, 2.009, 7.137], [9.665, 8.575, 5.663], [4.387, 8.602, 5.235], [1.287, 3.239, 12.504], [6.776, 9.222, 8.692], [4.273, 3.579, 9.694], [1.741, 6.48, 16.403], [8.072, 8.752, 7.828], [0.602, 7.64, 16.437], [8.409, 5.498, 10.953], [1.938, 3.24, 6.878], [7.774, 0.04, 9.272], [3.544, 7.947, 14.25], [8.594, 6.55, 9.687], [1.843, 8.073, 8.352], [3.144, 2.26, 6.398], [5.171, 7.889, 14.08], [1.388, 6.0, 6.352], [6.176, 2.179, 10.611], [4.971, 0.527, 5.645], [0.926, 8.688, 12.256], [1.742, 9.541, 5.453], [7.164, 7.304, 9.528], [8.966, 5.626, 8.347], [7.637, 3.544, 12.395], [8.867, 4.621, 12.24], [0.643, 9.047, 7.81], [0.4, 2.81, 6.573], [9.22, 0.64, 9.718], [2.182, 4.626, 6.115], [3.996, 10.384, 11.827], [10.302, 3.938, 12.146], [7.006, 9.18, 5.4], [5.868, 2.868, 6.09], [1.496, 6.551, 7.884], [10.315, 5.756, 6.055], [0.352, 8.639, 10.742], [4.18, 7.66, 11.356], [8.16, 8.385, 6.234], [7.478, 2.085, 11.593], [7.175, 1.001, 12.684], [10.125, 0.452, 6.183], [8.85, 5.644, 6.724], [1.985, 2.905, 11.028], [0.329, 9.528, 6.273], [1.774, 8.358, 9.925], [4.987, 1.571, 8.149], [8.83, 1.866, 10.727], [9.833, 7.478, 10.233], [9.874, 1.693, 7.155], [10.161, 10.079, 10.511], [5.752, 9.338, 10.05], [2.157, 7.042, 5.375], [5.744, 8.94, 12.904], [4.899, 9.077, 11.391], [2.728, 5.403, 10.375], [10.055, 7.27, 15.233], [5.635, 9.435, 7.565], [4.702, 1.822, 6.556], [6.578, 3.609, 8.451], [3.113, 8.473, 7.428], [9.33, 5.827, 15.194], [8.918, 10.038, 16.913], [1.97, 3.516, 8.462], [2.64, 3.894, 9.902], [10.328, 1.296, 8.639], [8.047, 4.34, 6.259], [5.504, 2.644, 9.242], [7.188, 3.207, 6.981], [5.518, 9.542, 5.952], [3.485, 2.165, 21.937], [10.484, 0.694, 23.33], [10.34, 6.58, 19.834], [6.98, 2.164, 21.942], [5.229, 4.652, 23.707], [5.235, 7.093, 23.758], [7.12, 8.152, 18.072], [5.236, 9.901, 23.703], [8.444, 5.826, 19.38], [3.253, 0.165, 14.54], [5.461, 5.841, 19.413], [3.635, 6.993, 19.505], [7.822, 3.17, 15.711], [1.533, 4.658, 17.181], [10.481, 4.692, 21.75], [10.479, 7.416, 21.945], [10.49, 9.943, 21.746], [1.778, 2.893, 16.241], [1.737, 9.898, 23.701], [3.315, 8.896, 16.152], [3.482, 4.693, 21.751], [4.924, 4.123, 18.506], [10.482, 2.167, 21.944], [10.461, 2.005, 19.585], [1.711, 7.453, 20.085], [3.483, 7.413, 21.947], [8.73, 4.652, 23.706], [8.947, 8.232, 20.113], [6.987, 7.412, 21.939], [3.293, 1.718, 15.914], [7.133, 1.843, 19.739], [3.124, 5.104, 18.445], [1.737, 1.84, 23.753], [3.485, 0.694, 23.328], [6.27, 2.252, 16.523], [8.728, 7.096, 23.765], [5.705, 6.418, 13.824], [4.298, 2.42, 17.55], [8.718, 3.073, 20.155], [3.489, 9.938, 21.746], [6.983, 5.946, 23.334], [8.731, 3.282, 22.232], [5.252, 2.755, 20.103], [9.999, 2.643, 17.789], [5.529, 4.46, 16.609], [3.487, 0.108, 17.102], [6.982, 0.696, 23.333], [8.732, 8.532, 22.23], [6.448, 0.692, 18.071], [1.73, 4.648, 23.706], [8.736, 9.905, 23.698], [5.167, 8.232, 20.169], [6.964, 9.669, 16.851], [1.732, 8.529, 22.23], [0.796, 0.237, 18.958], [3.67, 7.935, 17.832], [2.092, 4.282, 13.369], [5.23, 1.845, 23.76], [5.232, 3.284, 22.232], [5.236, 8.53, 22.231], [1.726, 7.091, 23.759], [6.983, 9.942, 21.749], [10.478, 5.944, 23.335], [6.962, 7.167, 19.704], [1.69, 2.768, 20.097], [1.733, 3.282, 22.23], [3.48, 5.944, 23.337], [6.734, 0.594, 15.432], [8.73, 1.845, 23.759], [6.984, 4.69, 21.751], [9.71, 9.618, 18.683], [0.286, 5.054, 18.64], [4.925, 2.368, 14.894], [8.774, 5.456, 13.676], [5.472, 0.534, 13.715], [2.099, 10.444, 12.783], [7.993, 5.877, 16.101], [2.34, 6.515, 12.54], [10.242, 4.69, 15.911], [5.228, 5.923, 10.24], [1.307, 9.035, 16.079], [5.548, 8.691, 15.507], [3.319, 0.932, 19.537], [10.402, 7.709, 17.944], [1.056, 1.756, 13.198], [6.584, 4.849, 14.888], [8.725, 4.379, 17.758], [9.95, 1.966, 15.484], [6.952, 3.232, 18.287], [8.735, 0.573, 19.644]]}, "structure_after_r2SCAN": {"cell_angstrom": [10.5, 10.5, 29.0], "elements": "Si O O O O Si Si O O O Si O Si O O Si Si O Si Si O O O O O O O Si O O Si O O O O O O O Si O Si Si O O Si O Si O O O O Si O O O O Si O O O Si O O Si O O Si O O Si Si Si O Hf Hf O O O O O O O O Hf O Hf O O O O O Hf O Hf O Hf O O O O O Hf Hf O O Hf Hf O O O O O Hf Hf O O O O Hf Hf O O O O Hf Hf O O O O Hf Hf O O Hf Hf O Hf Hf O O O Hf O O O Lu Lu O Sr O Sr O O Sr O O Lu Lu Sr O O", "tags": "000001011011011100101010101100101100001101100101011011011110000110100100221222121111112221212121122121112212111222111122122112111222222112212211111111111111111111", "positions_angstrom": [[2.89, 8.423, 5.811], [7.888, 6.806, 6.159], [8.286, 2.009, 7.137], [9.665, 8.575, 5.663], [4.387, 8.602, 5.235], [1.132, 3.234, 12.4], [6.776, 9.222, 8.692], [4.276, 3.532, 9.754], [1.569, 6.474, 15.937], [8.072, 8.752, 7.828], [0.415, 7.614, 16.054], [8.195, 5.501, 10.803], [1.938, 3.24, 6.878], [7.815, 0.024, 9.276], [3.407, 7.867, 13.943], [8.462, 6.589, 9.597], [1.843, 8.073, 8.352], [3.144, 2.26, 6.398], [5.022, 7.806, 13.765], [1.388, 6.0, 6.352], [6.155, 2.075, 10.596], [4.971, 0.527, 5.645], [0.777, 8.623, 12.23], [1.742, 9.541, 5.453], [7.038, 7.351, 9.434], [8.966, 5.626, 8.347], [7.577, 3.528, 12.246], [8.764, 4.638, 12.044], [0.643, 9.047, 7.81], [0.4, 2.81, 6.573], [9.239, 0.641, 9.702], [2.182, 4.626, 6.115], [3.804, 10.426, 11.459], [10.245, 4.062, 11.904], [7.006, 9.18, 5.4], [5.868, 2.868, 6.09], [1.496, 6.551, 7.884], [10.315, 5.756, 6.055], [0.242, 8.6, 10.712], [4.007, 7.688, 11.058], [8.16, 8.385, 6.234], [7.5, 2.032, 11.532], [7.249, 0.96, 12.644], [10.125, 0.452, 6.183], [8.85, 5.644, 6.724], [1.948, 2.798, 11.001], [0.329, 9.528, 6.273], [1.67, 8.312, 9.925], [4.987, 1.571, 8.149], [8.856, 1.893, 10.674], [9.67, 7.514, 10.199], [9.874, 1.693, 7.155], [10.218, 10.126, 10.53], [5.764, 9.435, 10.008], [2.157, 7.042, 5.375], [5.512, 8.991, 12.69], [4.717, 9.092, 11.158], [2.688, 5.317, 10.428], [9.785, 7.288, 14.923], [5.635, 9.435, 7.565], [4.702, 1.822, 6.556], [6.578, 3.609, 8.451], [3.113, 8.473, 7.428], [9.084, 5.839, 14.94], [8.634, 10.017, 16.373], [1.97, 3.516, 8.462], [2.636, 3.831, 9.913], [10.328, 1.296, 8.639], [8.047, 4.34, 6.259], [5.504, 2.634, 9.24], [7.188, 3.207, 6.981], [5.518, 9.542, 5.952], [3.289, 2.018, 21.502], [10.288, 0.547, 22.895], [10.169, 6.455, 19.418], [6.784, 2.017, 21.506], [5.034, 4.505, 23.271], [5.039, 6.946, 23.322], [7.145, 8.276, 17.811], [5.04, 9.754, 23.268], [8.259, 5.732, 18.95], [3.057, 0.19, 14.062], [5.298, 5.774, 18.944], [3.445, 6.905, 19.093], [7.576, 3.05, 15.299], [1.35, 4.631, 16.735], [10.285, 4.545, 21.314], [10.283, 7.268, 21.509], [10.294, 9.796, 21.31], [1.524, 2.807, 15.937], [1.541, 9.751, 23.265], [3.087, 8.841, 15.778], [3.286, 4.546, 21.316], [4.707, 4.052, 18.105], [10.286, 2.02, 21.508], [10.233, 1.785, 19.158], [1.526, 7.324, 19.679], [3.287, 7.266, 21.512], [8.534, 4.505, 23.27], [8.779, 8.088, 19.73], [6.791, 7.264, 21.503], [3.051, 1.723, 15.456], [6.91, 1.742, 19.308], [2.931, 5.077, 18.022], [1.541, 1.693, 23.318], [3.289, 0.547, 22.893], [6.003, 2.169, 16.117], [8.533, 6.949, 23.329], [5.53, 6.347, 13.282], [4.077, 2.371, 17.093], [8.515, 2.941, 19.713], [3.293, 9.791, 21.311], [6.787, 5.798, 22.898], [8.535, 3.135, 21.797], [5.028, 2.65, 19.674], [9.702, 2.431, 17.386], [5.288, 4.416, 16.213], [3.259, 0.089, 16.625], [6.786, 0.549, 22.897], [8.536, 8.385, 21.794], [6.211, 0.617, 17.652], [1.534, 4.501, 23.27], [8.541, 9.758, 23.262], [4.996, 8.13, 19.735], [6.699, 9.582, 16.414], [1.536, 8.382, 21.794], [0.459, 0.017, 18.469], [3.413, 7.944, 17.482], [1.962, 4.21, 13.316], [5.034, 1.698, 23.324], [5.036, 3.137, 21.796], [5.04, 8.383, 21.795], [1.53, 6.943, 23.324], [6.787, 9.794, 21.313], [10.282, 5.797, 22.9], [6.802, 7.084, 19.3], [1.475, 2.557, 19.649], [1.537, 3.135, 21.794], [3.284, 5.796, 22.901], [6.168, 0.451, 15.045], [8.535, 1.698, 23.324], [6.788, 4.542, 21.315], [9.315, 9.464, 18.205], [0.128, 4.922, 18.232], [4.696, 2.455, 14.425], [8.601, 5.511, 13.407], [5.215, 0.708, 13.179], [1.846, 10.538, 12.355], [7.728, 5.8, 15.805], [2.136, 6.47, 12.441], [10.024, 4.702, 15.6], [5.288, 5.849, 10.577], [1.098, 9.018, 15.691], [5.439, 8.346, 15.265], [3.114, 0.796, 19.07], [10.222, 7.619, 17.55], [0.748, 1.773, 13.044], [6.365, 4.758, 14.525], [8.546, 4.219, 17.407], [9.643, 1.639, 15.147], [6.71, 3.147, 17.867], [8.456, 0.418, 19.255]]}, "run_times": ["melt and quench of 2 cells with the learned potential PET-MAD, 64 runs (162 atoms): 1,963 to 6,374 s each on 4 vCPUs (AMD EPYC, Intel Xeon).", "r²SCAN relaxation, 128 runs (162 atoms): 132 to 959 s each on 16 vCPUs (AMD EPYC, Intel Xeon).", "HSE06 single point, 4 runs (162 atoms): 443 to 1,154 s each on 16 vCPUs (AMD EPYC, Intel Xeon)."]}